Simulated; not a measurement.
{"formula": "MgGa2Al", "space_group": "Pnma", "property": "electric field gradients and quadrupole couplings", "method": {"name": "r²SCAN", "program": "dft", "known_error": "In our tests on 74 crystals, 83 quadrupole couplings of various elements lay typically 10% from the measured ones, and within 25% four times in five, though small ones can be far off."}, "notes": ["The gradients are for atoms at rest. Vzz is the tensor's principal value of largest size. A coupling is the size of eQVzz/h, for the isotope's tabulated quadrupole moment Q (Stone, IAEA, INDC(NDS)-0833, 2021). A site's number counts its element's sites in the structure's order."], "caution": "Some of these results are doubtful; see the notes after them.", "structure": {"cell": {"a": 7.153, "b": 4.04, "c": 9.988}, "sites": [["Mg", "4c", 0.2548, 0.25, 0.1908], ["Ga", "4c", 0.0413, 0.25, 0.8342], ["Ga", "4c", 0.2976, 0.25, 0.4775], ["Al", "4c", 0.4319, 0.25, 0.9142]], "relaxed_in": "r²SCAN", "starting_structure": "a calculated one from the Alexandria database"}, "values": {"sites": {"Mg": {"Vzz_1e21_V_per_m2": 0.35, "asymmetry": 0.49, "isotope": "25Mg", "quadrupole_coupling_size_MHz": 1.66, "highest_NQR_line_MHz": 0.479}, "Ga1": {"Vzz_1e21_V_per_m2": -2.95, "asymmetry": 0.01, "isotope": "69Ga", "quadrupole_coupling_size_MHz": 12.2, "highest_NQR_line_MHz": 6.1}, "Ga2": {"Vzz_1e21_V_per_m2": 3.08, "asymmetry": 0.63, "isotope": "69Ga", "quadrupole_coupling_size_MHz": 12.7, "highest_NQR_line_MHz": 6.77}, "Al": {"Vzz_1e21_V_per_m2": -1.37, "asymmetry": 0.99, "isotope": "27Al", "quadrupole_coupling_size_MHz": 4.86, "highest_NQR_line_MHz": 1.29}}}, "ground_state": {"method": "r²SCAN", "program": "dft", "energy_above_hull_meV_per_atom": 52, "magnetic_order": "none"}, "notes_on_the_results": {"notes": ["By Löwdin's projections, Al's p orbital along the axis of Vzz holds 0.85 electrons, and the two across it 0.70 each on average. These counts move charge from anions to cations, so they compare only between sites with like neighbours, and to about 0.03 electron. In our tests an imbalance of under 0.2 electron followed the gradient poorly.", "At Mg, Ga1 and Ga2, a coarser mesh of k-points may change the gradient by up to a quarter, or by 0.04 × 10²¹ V/m² where it is small.", "Where the asymmetry is near 1, Vzz's sign and axis say little."]}, "run_times": {"this_property": ["r²SCAN single point with electric field gradients, 2 runs (16 atoms): 10 s (320 k-points) and 18 s (672 k-points) on 16 vCPUs (AMD EPYC).", "r²SCAN single point (16 atoms, 320 k-points): 20 s on 16 vCPUs (AMD EPYC).", "Together these used 13 vCPU-minutes."]}}